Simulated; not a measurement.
{"formula": "Cr3(PO4)2", "space_group": "P2_1/c", "property": "electric field gradients and quadrupole couplings", "method": {"name": "r²SCAN+U (U = 1 eV on Cr)", "program": "dft", "known_error": "In our tests on 74 crystals, none a known magnet or with a U, 83 quadrupole couplings lay typically 10% from the measured ones, but small ones can be far off, and in four salts with nearly degenerate d orbitals Fe's Mössbauer splittings were mostly 1.6 to 3 times too large."}, "notes": ["The gradients are for atoms at rest. Vzz is the tensor's principal value of largest size. A coupling is the size of eQVzz/h, for the isotope's tabulated quadrupole moment Q (Stone, IAEA, INDC(NDS)-0833, 2021). A site's number counts its element's sites in the structure's order.", "The gradients are those of the magnetic state, whose order, uneven filling of the orbitals or slight distortion can give a site a gradient or an asymmetry that the structure's symmetry forbids. Where it makes a site's atoms differ, the largest is given. An NQR line leaves out the hyperfine field of that order, which would split it.", "The remaining notes are on the crystal's structure and ground state.", "In our tests on oxides, the gap in r²SCAN with a U missed measured ones by 0.5 eV on average, and was about as often too wide as too narrow.", "r²SCAN+U can choose the wrong magnetic order, or give one to a crystal that really has none."], "caution": "Some of these results are doubtful; see the notes after them.", "structure": {"cell": {"a": 4.97, "b": 9.514, "c": 8.099, "beta": 126.84}, "sites": [["Cr", "2a", 0, 0, 0], ["Cr", "4e", 0.2042, 0.1217, 0.6505], ["P", "4e", 0.3421, 0.6814, 0.3496], ["O", "4e", 0.0971, 0.5842, 0.1629], ["O", "4e", 0.2171, 0.6696, 0.817], ["O", "4e", 0.3124, 0.1768, 0.1141], ["O", "4e", 0.3835, 0.6154, 0.5397]], "relaxed_in": "r²SCAN+U (U = 1 eV on Cr)", "starting_structure": "a calculated one from the Materials Project"}, "values": {"sites": {"Cr1": {"Vzz_1e21_V_per_m2": -2.62, "asymmetry": 0.21, "isotope": "53Cr", "quadrupole_coupling_size_MHz": 9.48, "highest_NQR_line_MHz": 4.78}, "Cr2": {"Vzz_1e21_V_per_m2": -5.4, "asymmetry": 0.4, "isotope": "53Cr", "quadrupole_coupling_size_MHz": 19.6, "highest_NQR_line_MHz": 10.0}, "P": {"Vzz_1e21_V_per_m2": -2.92, "asymmetry": 0.14}, "O1": {"Vzz_1e21_V_per_m2": 8.94, "asymmetry": 0.53, "Vzz_axis": "towards a neighbouring P", "isotope": "17O", "quadrupole_coupling_size_MHz": 5.53, "highest_NQR_line_MHz": 1.58}, "O2": {"Vzz_1e21_V_per_m2": 7.97, "asymmetry": 0.44, "Vzz_axis": "towards a neighbouring P", "isotope": "17O", "quadrupole_coupling_size_MHz": 4.93, "highest_NQR_line_MHz": 1.43}, "O3": {"Vzz_1e21_V_per_m2": 8.49, "asymmetry": 0.94, "Vzz_axis": "towards a neighbouring P", "isotope": "17O", "quadrupole_coupling_size_MHz": 5.26, "highest_NQR_line_MHz": 1.4}, "O4": {"Vzz_1e21_V_per_m2": 9.08, "asymmetry": 0.91, "Vzz_axis": "towards a neighbouring P", "isotope": "17O", "quadrupole_coupling_size_MHz": 5.62, "highest_NQR_line_MHz": 1.51}}}, "ground_state": {"method": "r²SCAN+U", "program": "dft", "energy_above_hull_meV_per_atom": 41, "magnetic_order": "antiferromagnetic"}, "notes_on_the_results": {"notes": ["By Löwdin's projections, O1's p orbital along the axis of Vzz holds 1.57 electrons, and the two across it 1.79 each on average; O3's p orbital along the axis of Vzz holds 1.57 electrons, and the two across it 1.78 each on average; O4's p orbital along the axis of Vzz holds 1.57 electrons, and the two across it 1.79 each on average. These counts move charge from anions to cations, so they compare only between sites with like neighbours, and to about 0.03 electron. In our tests such counts followed large changes of a gradient, but not always those of about 10%.", "Where the asymmetry is near 1, Vzz's sign and axis say little.", "The remaining notes are on the crystal's structure and ground state.", "The crystal's relaxation moved far from the starting structure.", "The electrons with a U may settle in several states, and this is the lowest that a search found in this cell."]}, "run_times": {"this_property": ["r²SCAN+U single point with electric field gradients (52 atoms, 60 k-points, spin-polarised): 2.0 min on 16 vCPUs (AMD EPYC).", "r²SCAN+U single point (52 atoms, 60 k-points, spin-polarised): 2.5 min on 16 vCPUs (AMD EPYC).", "Together these used 73 vCPU-minutes."]}}